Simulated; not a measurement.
{"material": "amorphous Ge₃₈In₁₂Te₅₀", "nominal_atomic_percent": {"Ge": 38.0, "In": 12.0, "Te": 50.0}, "how_its_cells_were_made": "A learned potential (a NEP) cooled 6 melts of about 100 atoms (starting temperature 1200 K) at 0.7 to 2.1 K/ps, under 0.3 GPa, and another, PET-MAD, annealed them. VASP, in r²SCAN+rVV10 without spin, then relaxed each glass's atoms and volume at 0 K. The melts were cooled under a load, which was chosen to bring six trial glasses near their measured densities. So fast a quench leaves more disorder than a real glass has, and the composition may really crystallise or unmix.", "cell": "Number 1 of 6. One cell's values scatter about the glass's.", "atoms_in_the_cell": {"Ge": 38, "In": 12, "Te": 50}, "structure": {"method": "A learned potential's quench, last relaxed in r²SCAN+rVV10 by our DFT code.", "cubic_cell_side_angstrom": 14.57, "positions_angstrom": {"Ge": [[9.62, 3.79, 7.84], [3.61, 5.54, 7.36], [6.36, 13.81, 3.45], [8.87, 13.97, 8.51], [10.43, 8.42, 0.56], [5.46, 2.32, 9.7], [12.51, 14.34, 5.66], [2.05, 2.74, 11.08], [4.21, 4.02, 11.06], [4.89, 4.24, 5.67], [7.84, 11.77, 7.76], [5.38, 9.39, 5.63], [4.19, 2.02, 4.76], [8.76, 9.6, 8.55], [12.04, 12.01, 9.23], [3.5, 13.15, 1.26], [13.56, 6.72, 4.42], [0.45, 4.41, 12.87], [11.43, 9.23, 12.23], [9.54, 7.97, 6.72], [1.33, 7.87, 4.36], [3.05, 7.6, 2.56], [11.7, 5.02, 0.58], [4.81, 5.87, 9.55], [12.56, 2.9, 5.19], [7.43, 0.82, 9.99], [14.0, 13.66, 3.2], [11.15, 2.63, 0.01], [13.12, 0.97, 9.8], [2.92, 13.45, 5.58], [9.13, 3.34, 13.0], [0.92, 3.34, 2.23], [7.84, 2.58, 3.68], [10.93, 14.09, 10.01], [10.27, 5.75, 2.62], [12.53, 11.62, 0.03], [14.21, 11.67, 10.31], [12.51, 9.72, 3.71]], "In": [[6.11, 5.89, 3.97], [4.93, 10.18, 10.39], [4.17, 7.43, 13.2], [4.1, 14.16, 11.98], [13.95, 5.61, 8.66], [0.2, 0.47, 14.07], [8.41, 14.37, 14.16], [7.34, 6.49, 10.14], [0.63, 12.07, 6.59], [9.16, 13.57, 4.16], [4.24, 10.79, 0.18], [11.16, 6.56, 12.98]], "Te": [[11.63, 12.25, 2.86], [14.46, 0.28, 7.49], [9.63, 8.29, 3.09], [0.32, 13.97, 11.28], [5.21, 11.67, 8.06], [14.28, 5.45, 0.87], [4.21, 12.08, 3.66], [6.58, 3.23, 7.46], [13.31, 1.37, 1.88], [1.87, 0.95, 4.29], [7.07, 12.47, 1.16], [1.69, 4.02, 8.29], [3.26, 7.81, 10.49], [3.32, 0.78, 9.49], [4.77, 4.76, 13.47], [13.95, 10.15, 12.42], [5.52, 8.49, 2.97], [11.29, 9.52, 9.59], [6.91, 7.26, 6.53], [8.34, 5.87, 12.8], [0.79, 12.56, 0.96], [12.17, 11.76, 6.62], [9.93, 10.75, 13.85], [9.87, 6.28, 8.92], [3.14, 11.52, 12.12], [10.76, 4.93, 5.05], [9.47, 2.46, 10.46], [1.35, 10.52, 8.77], [6.84, 13.41, 11.62], [2.94, 8.0, 6.51], [8.11, 11.15, 5.22], [12.33, 3.35, 7.92], [13.06, 2.58, 12.62], [9.91, 0.65, 6.43], [13.74, 6.33, 11.41], [2.16, 8.55, 0.27], [0.28, 4.34, 4.73], [13.4, 7.68, 6.94], [13.03, 9.08, 1.12], [9.58, 1.07, 2.26], [7.56, 9.27, 10.91], [10.89, 14.05, 12.67], [7.85, 4.73, 2.0], [0.78, 10.47, 4.09], [6.3, 9.01, 13.98], [5.47, 1.71, 2.47], [5.09, 0.21, 6.41], [2.87, 1.52, 13.68], [6.96, 2.14, 13.74], [3.47, 5.05, 2.39]]}}, "density": {"method": "The volume that VASP's r²SCAN+rVV10 gave after the learned potential's quench.", "known_error": "It was about 4% under the measured density in 32 chalcogenide glasses and films.", "g_per_cm3": 5.65}, "thermal_conductivity": {"method": "Calculated by the harmonic theory of Allen and Feldman, in r²SCAN+rVV10 without spin, by our plane-wave PAW DFT code. That relaxed the cell's atoms again at its volume, to 0.003 eV/Å, and found its force constants by perturbation theory, at 300 eV and Γ. They were interpolated to 4×4×4 wavevectors, with the long-ranged forces of the Born charges. A mode's diffusivity sums its couplings to the others by the heat flux, and we gave that sum's delta function a Gaussian's standard deviation of 0.33 meV, which is four spacings of the lower half of the modes. The modes have Bose–Einstein statistics, and the structure is frozen at every temperature. Anharmonicity, the long free paths of sound waves, any electrons' heat and a film's interfaces are left out.", "known_error": "It usually reads low, and it failed its check on changes. For about 35 chalcogenide glasses and films at room temperature, it gave a median of about 0.75 of the measured value, and 0.6 to 1.15 for eight in ten. Most bulk selenides read about 0.7, as did Ge₂Sb₂Te₅, the best-measured film, while one laboratory's films and two Te-rich glasses mostly read high. It followed the changes among bulk Ge–Ga–Se glasses, but among like tellurides it did worse than assuming none. Other temperatures are unchecked, and many such glasses soften or crystallise below 600 K.", "at_300_k_w_per_m_k": 0.172, "along_x_y_and_z_at_300_k_w_per_m_k": [0.163, 0.17, 0.182], "by_temperature_w_per_m_k": {"100 K": 0.159, "150 K": 0.166, "200 K": 0.169, "250 K": 0.171, "300 K": 0.172, "400 K": 0.172, "500 K": 0.173, "600 K": 0.173}}, "dielectric_response": {"method": "Perturbation theory in r²SCAN+rVV10 by our DFT code, on one shifted k-point, with the ions' part from the harmonic modes at Γ. One soft mode can dominate that part in a cell.", "known_error": "These weren't checked against measurements, and defect levels in a quenched cell's gap can inflate them. In 99 chalcogenide cells the electronic constant was a median 6% above that of a method in VASP, and the static one 9%. In this cell, the program warned that the k-points may be too few for this response.", "electronic_dielectric_constant": 17.3, "static_dielectric_constant": 32.6, "mean_born_charges_e": {"Ge": 1.63, "In": 3.16, "Te": -2.0}}, "notes_on_the_results": {"remarks": ["1 of the 6 melts showed Bragg peaks at first, and ended amorphous only when cooled again, faster."]}, "run_times": ["r²SCAN+rVV10 relaxation, perturbation theory with a field and Allen–Feldman sums in our DFT code (100 atoms): 1,135 s on 16 vCPUs (AMD EPYC)."]}